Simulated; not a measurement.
{"series": "The ions of HfCl₃₋ₙ(OtBu)ₙ, in the gas", "what_changes": "the number of Cl ligands that OtBu replaces, n", "about": "These values are gathered from the members' own records, and the series may have further members that aren't given here. A pair of members is compared in the methods that have both. The methods disagree on it if two put it in opposite orders, each by more than any stated margin, and it's otherwise too close to tell if one is within that margin. Signs are counted likewise. A percentage is null where the mean size is within the margin. Agreement between methods doesn't show that they're right.", "quantities": [{"quantity": "the vertical ionisation energy, in eV", "methods_and_checks": ["Single points in PySCF, in a triple-zeta basis with diffuse functions (quadruple zeta for CCSD(T)), on ωB97X-D3(BJ) structures, with a shared spin–orbit shift and, unless the value is vertical, zero-point energy. A member may never have been made. The check that follows covers only the members that are marked as within it. On 24 measured vertical ionisation energies of transition metals' compounds (d⁰ and d¹⁰ halides and oxides, metallocenes and two carbonyls), ωB97M-V is off by a mean of 0.22 eV (2.3%), which passes the limit of 5% that was set beforehand, as do its trends."], "members": [{"member": "HfCl3", "ωB97M-V": 8.03, "PBE0-D3(BJ)": 8.06, "r²SCAN-D4": 8.1, "B2GP-PLYP-D3(BJ)": 8.01, "CCSD(T)": 8.01}, {"member": "HfCl2(OtBu)", "ωB97M-V": 7.22, "PBE0-D3(BJ)": 7.24, "r²SCAN-D4": 7.29, "B2GP-PLYP-D3(BJ)": 7.16}, {"member": "Hf(OtBu)3", "ωB97M-V": 5.91, "PBE0-D3(BJ)": 5.94, "r²SCAN-D4": 6.01, "B2GP-PLYP-D3(BJ)": 5.84}], "agreement": {"margin": 0.05, "all methods": {"on_each_member's_sign": {"agree": 3, "disagree": 0}, "on_each_pair's_order": {"agree": 3, "disagree": 0}}, "PBE0-D3(BJ) against ωB97M-V": {"on_each_member's_sign": {"agree": 3, "disagree": 0}, "on_each_pair's_order": {"agree": 3, "disagree": 0}, "mean_difference": 0.0267, "mean_absolute_difference_as_percent_of_the_mean_size": 0.4, "mean_absolute_difference_in_changes_between_members_as_percent_of_their_mean_size": 0.5}, "r²SCAN-D4 against ωB97M-V": {"on_each_member's_sign": {"agree": 3, "disagree": 0}, "on_each_pair's_order": {"agree": 3, "disagree": 0}, "mean_difference": 0.08, "mean_absolute_difference_as_percent_of_the_mean_size": 1.1, "mean_absolute_difference_in_changes_between_members_as_percent_of_their_mean_size": 1.4}, "B2GP-PLYP-D3(BJ) against ωB97M-V": {"on_each_member's_sign": {"agree": 3, "disagree": 0}, "on_each_pair's_order": {"agree": 3, "disagree": 0}, "mean_difference": -0.05, "mean_absolute_difference_as_percent_of_the_mean_size": 0.7, "mean_absolute_difference_in_changes_between_members_as_percent_of_their_mean_size": 2.4}}}, {"quantity": "the adiabatic ionisation energy, in eV", "methods_and_checks": ["Single points in PySCF, in a triple-zeta basis with diffuse functions (quadruple zeta for CCSD(T)), on ωB97X-D3(BJ) structures, with a shared spin–orbit shift and, unless the value is vertical, zero-point energy. A member may never have been made. Each ion has the lowest form that any start reached. Other isomers weren't searched for, and may lie lower. The check that follows covers only the members that are marked as within it. On 23 measured adiabatic ionisation energies of transition metals' compounds (small oxides, carbonyls, Cp compounds and three monofluorides), ωB97M-V is off by a mean of 0.22 eV (2.9%), which passes the limit of 5% that was set beforehand, as do its trends."], "members": [{"member": "HfCl3", "ωB97M-V": 7.78, "PBE0-D3(BJ)": 7.75, "r²SCAN-D4": 7.78, "B2GP-PLYP-D3(BJ)": 7.75, "CCSD(T)": 7.8}, {"member": "HfCl2(OtBu)", "ωB97M-V": 6.92, "PBE0-D3(BJ)": 6.9, "r²SCAN-D4": 6.92, "B2GP-PLYP-D3(BJ)": 6.87}, {"member": "Hf(OtBu)3", "ωB97M-V": 5.59, "PBE0-D3(BJ)": 5.58, "r²SCAN-D4": 5.62, "B2GP-PLYP-D3(BJ)": 5.54}], "agreement": {"margin": 0.05, "all methods": {"on_each_member's_sign": {"agree": 3, "disagree": 0}, "on_each_pair's_order": {"agree": 3, "disagree": 0}}, "PBE0-D3(BJ) against ωB97M-V": {"on_each_member's_sign": {"agree": 3, "disagree": 0}, "on_each_pair's_order": {"agree": 3, "disagree": 0}, "mean_difference": -0.02, "mean_absolute_difference_as_percent_of_the_mean_size": 0.3, "mean_absolute_difference_in_changes_between_members_as_percent_of_their_mean_size": 0.9}, "r²SCAN-D4 against ωB97M-V": {"on_each_member's_sign": {"agree": 3, "disagree": 0}, "on_each_pair's_order": {"agree": 3, "disagree": 0}, "mean_difference": 0.01, "mean_absolute_difference_as_percent_of_the_mean_size": 0.1, "mean_absolute_difference_in_changes_between_members_as_percent_of_their_mean_size": 1.4}, "B2GP-PLYP-D3(BJ) against ωB97M-V": {"on_each_member's_sign": {"agree": 3, "disagree": 0}, "on_each_pair's_order": {"agree": 3, "disagree": 0}, "mean_difference": -0.0433, "mean_absolute_difference_as_percent_of_the_mean_size": 0.6, "mean_absolute_difference_in_changes_between_members_as_percent_of_their_mean_size": 0.9}}}, {"quantity": "the adiabatic electron affinity, in eV", "methods_and_checks": ["Single points in PySCF, in a triple-zeta basis with diffuse functions (quadruple zeta for CCSD(T)), on ωB97X-D3(BJ) structures, with a shared spin–orbit shift and, unless the value is vertical, zero-point energy. A member may never have been made. Each ion has the lowest form that any start reached. Other isomers weren't searched for, and may lie lower. The check that follows covers only the members that are marked as within it. On 36 measured adiabatic electron affinities of transition metals' compounds (mostly oxides and carbonyls, with only two halides), ωB97M-V is off by a mean of 0.20 eV (9.8%), which passes the limit of 12% that was set beforehand, as do its trends."], "members": [{"member": "HfCl3", "ωB97M-V": 1.34, "PBE0-D3(BJ)": 1.2, "r²SCAN-D4": 1.1, "B2GP-PLYP-D3(BJ)": 1.33, "CCSD(T)": 1.45}, {"member": "HfCl2(OtBu)", "ωB97M-V": 0.94, "PBE0-D3(BJ)": 0.81, "r²SCAN-D4": 0.74, "B2GP-PLYP-D3(BJ)": 0.93}, {"member": "Hf(OtBu)3", "ωB97M-V": 0.38, "PBE0-D3(BJ)": 0.3, "r²SCAN-D4": 0.27, "B2GP-PLYP-D3(BJ)": 0.39}], "agreement": {"margin": 0.05, "all methods": {"on_each_member's_sign": {"agree": 3, "disagree": 0}, "on_each_pair's_order": {"agree": 3, "disagree": 0}}, "PBE0-D3(BJ) against ωB97M-V": {"on_each_member's_sign": {"agree": 3, "disagree": 0}, "on_each_pair's_order": {"agree": 3, "disagree": 0}, "mean_difference": -0.117, "mean_absolute_difference_as_percent_of_the_mean_size": 13.2, "mean_absolute_difference_in_changes_between_members_as_percent_of_their_mean_size": 6.3}, "r²SCAN-D4 against ωB97M-V": {"on_each_member's_sign": {"agree": 3, "disagree": 0}, "on_each_pair's_order": {"agree": 3, "disagree": 0}, "mean_difference": -0.183, "mean_absolute_difference_as_percent_of_the_mean_size": 20.7, "mean_absolute_difference_in_changes_between_members_as_percent_of_their_mean_size": 13.5}, "B2GP-PLYP-D3(BJ) against ωB97M-V": {"on_each_member's_sign": {"agree": 3, "disagree": 0}, "on_each_pair's_order": {"agree": 3, "disagree": 0}, "mean_difference": -0.00333, "mean_absolute_difference_as_percent_of_the_mean_size": 1.1, "mean_absolute_difference_in_changes_between_members_as_percent_of_their_mean_size": 2.1}}}, {"quantity": "the peak of the total cross section for ionisation by electrons, in Å²", "methods_and_checks": ["The binary-encounter-Bethe (BEB) model, on PySCF's Hartree–Fock orbitals with its threshold moved to DFT's ionisation energy, or on G₀W₀'s levels from ωB97X-D3(BJ). Both have core potentials beyond Ne. On 1 measured peak cross section of a transition metal's compound, BEB on Hartree–Fock's levels is off by 0.30 Å² (2.0%), but that is too few to judge."], "members": [{"member": "HfCl3", "BEB on Hartree–Fock's levels": 13.0, "BEB on G₀W₀'s levels": 14.5}, {"member": "HfCl2(OtBu)", "BEB on Hartree–Fock's levels": 21.5, "BEB on G₀W₀'s levels": 24.4}, {"member": "Hf(OtBu)3", "BEB on Hartree–Fock's levels": 39.6, "BEB on G₀W₀'s levels": 45.9}], "agreement": {"BEB on G₀W₀'s levels against BEB on Hartree–Fock's levels": {"on_each_member's_sign": {"agree": 3, "disagree": 0}, "on_each_pair's_order": {"agree": 3, "disagree": 0}, "mean_difference": 3.57, "mean_absolute_difference_as_percent_of_the_mean_size": 14.4, "mean_absolute_difference_in_changes_between_members_as_percent_of_their_mean_size": 18.0}}}, {"quantity": "the mean static electronic polarisability, in Å³", "methods_and_checks": ["ωB97M-V without its VV10 term, in PySCF, with all electrons in x2c-TZVPPall and diffuse functions. The polarisability is the electronic part alone, from the dipole in small static fields. The check that follows covers only the members that are marked as within it. On 16 measured polarisabilities (of hydrides, halides, three metallocenes and OsO4), ωB97M-V is off by a mean of 0.31 Å³ (3.6%), which passes the limit of 6% that was set beforehand, as do its trends."], "members": [{"member": "HfCl3", "ωB97M-V": 12.6}, {"member": "HfCl2(OtBu)", "ωB97M-V": 19.0}, {"member": "Hf(OtBu)3", "ωB97M-V": 32.0}]}]}